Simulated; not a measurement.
{"formula": "ErPd3S4", "space_group": "Pm-3n", "property": "electron–phonon coupling and superconductivity", "method": {"name": "Harmonic phonons and their coupling to the electrons by linear response in r²SCAN, without spin–orbit coupling, and then the isotropic Eliashberg equations, with an assumed μ* of 0.13, the conventional value (arXiv:cond-mat/9604124), which we take at the phonons' root mean square energy", "program": "our DFT code", "known_error": "In our tests on 39 superconductors it gave 0.3 to 5.5 times the measured transition temperature, and typically 1.3 times, on 20 its λ was typically 1.5 times the value inferred from experiment, and a few metals that hardly superconduct, or don't, got transitions of up to 12 K, but no crystal in those tests has 4f moments."}, "notes": ["The mesh of phonons stands for a supercell 12 Å wide. The electrons' smearing of 0.4 eV, with which the phonons were calculated, can hide a weak charge-density wave. For the sums over the Fermi surface, the phonons and their coupling were interpolated onto a much denser mesh.", "Our own script gets the gap at 0 K, which is Δ and not 2Δ, from the isotropic transition by Mitrović's fit, the coherence length from that gap, and the penetration depth from λ and the plasma energy, as means over directions for a crystal without defects.", "The remaining notes are on the crystal's structure and ground state.", "Er is calculated as trivalent, with its 4f electrons held in the core, so their moment and levels are left out. Its PAW file is pslibrary's, regenerated with an added f projector that was set by agreement with VASP."], "caution": "Some of these results are doubtful; see the notes after them.", "values": {"electron_phonon_coupling_lambda": 0.61, "lambda_by_the_element_that_moves": {"Er": 0.1, "Pd": 0.33, "S": 0.18}, "three_lowest_branches_share_of_lambda_percent": 7, "most_strongly_coupled_share_of_the_zone_that_gives_half_of_lambda_percent": 32, "superconducting_temperature_without_4f_moments_K": 2.2, "superconducting_temperature_at_other_mu_star_without_4f_moments_K": {"0.10": 3.1, "0.16": 1.4}, "superconducting_temperature_anisotropic_without_4f_moments_K": 2.5, "superconducting_temperature_by_mcmillans_formula_without_4f_moments_K": 2.5, "superconducting_temperature_by_allen_and_dynes_formula_without_4f_moments_K": 2.6, "superconducting_gap_without_4f_moments_meV": 0.33, "gap_spread_without_4f_moments_percent": 35, "london_penetration_depth_without_4f_moments_nm": 98, "coherence_length_without_4f_moments_nm": 110, "sommerfeld_coefficient_with_phonon_enhancement_mJ_per_K2_per_mol_of_formula_units": 17, "states_of_both_spins_at_fermi_level_per_eV_per_atom": 0.58, "plasma_energy_eV": 2.6, "root_mean_square_fermi_speed_1e6_m_per_s": 0.28, "coupling_weighted_logarithmic_mean_phonon_energy_meV": 13, "coupling_weighted_root_mean_square_phonon_energy_meV": 20, "lambda_times_mean_square_phonon_energy_meV2": 230, "phonon_energy_below_which_half_of_lambda_lies_meV": 10, "highest_phonon_energy_meV": 47}, "structure": {"cell": {"a": 6.651}, "sites": [["Er", "2a", 0, 0, 0], ["Pd", "6c", 0.25, 0, 0.5], ["S", "8e", 0.25, 0.25, 0.25]], "relaxed_in": "r²SCAN", "starting_structure": "a calculated one from the Materials Project"}, "ground_state": {"method": "r²SCAN", "program": "our DFT code", "energy_above_hull_meV_per_atom": 18, "magnetic_order_without_4f_moments": "none"}, "notes_on_the_results": {"notes": ["The density of states is averaged over much less than 0.1 eV, and a mean over that range differs from it.", "The anisotropic transition temperature is from equations that let the gap vary over the Fermi surface, and follow the density of states away from the Fermi level. At a quarter of that temperature, the middle 90% of the states at the Fermi level have gaps of 0.32 to 0.45 meV, a spread of 35% of their mean.", "With an eighth of the points on the mesh for the Fermi surface, λ comes out within 1%, and the transition within 0.1 K. The full mesh's density of states is within 3% of the converged one. The phonons' own mesh wasn't refined. At q = (0.5, 0, 0) and q = (0.5, 0.5, 0.5) in the reciprocal axes of the cell that is given, where a distortion would double the primitive cell, the phonons are merely interpolated, so an instability there could be missed.", "The Fermi level lies on a narrow peak, where the density of states is 98% above its mean over about 0.2 eV either way. The smeared phonons don't feel that peak, and scattering would wash it out, so λ may be too high. The 4f moments of Er, which would break the pairs and could remove any transition, are left out."]}, "run_times": {"this_property": ["Our DFT code, r²SCAN single point, 2 runs (16 atoms): 10 s (32 k-points) and 28 s (500 k-points) on 4 vCPUs (Intel Xeon).", "Our DFT code, r²SCAN relaxation (16 atoms, 128 k-points, 2 steps): 9 s on 16 vCPUs (Intel Xeon).", "Our DFT code, r²SCAN DFPT electron–phonon coupling with its ground state, Boltzmann resistivity and Eliashberg equations (16 atoms, 108 k-points, 4-point q-mesh, 2,048-point fine k- and q-mesh): 25 min on 60 vCPUs (Intel Xeon).", "Together these used 25 vCPU-hours."]}}